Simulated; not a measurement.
{"formula": "SrSc2Se4", "space_group": "P2/m", "property": "refractive index and optical absorption", "method": {"name": "r²SCAN+rVV10 by independent particles, moved to HSE06's gap, without excitons, local fields, phonons or spin–orbit coupling", "program": "dft", "known_error": "In our tests on 54 crystals with direct gaps over 1.2 eV, it missed the refractive index measured below the gap by 3% on average, while Abbe numbers were about a quarter too high, and absorption near the edge was often only half the measured."}, "notes": ["The onsets share the error of HSE06's gap. In our tests on 150 semiconductors to which it gave 1 to 4 eV, HSE06 missed the measured gap by 0.3 eV on average, and was up to about 1 eV too narrow in ionic ones."], "caution": "Some of these results are doubtful; see the notes after them.", "structure": {"cell": {"a": 6.653, "b": 3.971, "c": 7.437, "beta": 107.2}, "sites": [["Sr", "1a", 0, 0, 0], ["Sc", "1f", 0, 0.5, 0.5], ["Sc", "1g", 0.5, 0, 0.5], ["Se", "2m", 0.2393, 0, 0.7101], ["Se", "2n", 0.2679, 0.5, 0.2836]], "relaxed_in": "r²SCAN+rVV10", "starting_structure": "a calculated one, made by putting other elements into a structure from the Materials Project or the Crystallography Open Database and relaxing it with the learned potential PET-OMat"}, "values": {"refractive_index_at_long_wavelengths": 2.55, "electronic_permittivity": 6.48, "refractive_index_at_589_nm": 2.83, "refractive_index_at_589_nm_by_polarisation": {"nearly perpendicular to the ab plane": 2.63, "along b": 2.89, "at 5° from a": 2.97}, "birefringence_at_long_wavelengths": 0.189, "birefringence_at_589_nm": 0.344, "abbe_number": null, "onset_of_direct_absorption_at_1_per_μm_eV": 2.63, "onset_above_band_gap_eV": 1.03, "onset_of_direct_absorption_at_10_per_μm_eV": 2.89, "direct_absorption_at_589_nm_per_μm": 0.087, "efficiency_of_an_ideal_solar_cell_0.5_μm_thick_by_direct_absorption_percent": 7.3}, "ground_state": {"method": "r²SCAN+rVV10", "program": "dft", "energy_above_hull_meV_per_atom": 44, "magnetic_order": "none"}, "notes_on_the_results": {"notes": ["Every transition is moved up by 0.51 eV, which makes the least direct gap 1.60 eV, as in HSE06. That is also its band gap.", "The transition across r²SCAN+rVV10's least direct gap, at Γ, is weak: its Kane energy 2|p|²/m is 0.03 eV, as a mean over polarisations. The first transition at that point whose mean Kane energy is 1 eV or more lies 1.14 eV higher.", "Direct absorption that is under 1 per μm, but can still matter in a thick piece, begins at the least direct gap of 1.60 eV.", "Some polarisation reaches 1 per μm at 2.59 eV, and at 2.94 eV all of them do, a spread of 0.34 eV. The first polarisation lies along b and the last nearly perpendicular to the ab plane, 90° apart.", "Up to 9 eV, the mean ε₂, smoothed by 0.1 eV, has peaks of 8.7 at 3.4 eV and 8.4 at 5.3 eV.", "Light of 589 nm lies above the direct gap, so the index there is the real part of a complex one, which we haven't tested and which can change fast with the wavelength. The mean index rises by 0.3594 from 656 to 486 nm, for an Abbe number of 5.1, which doesn't count, since the crystal absorbs at or near those wavelengths.", "Sunlight (AM1.5G) offers 25.5 mA/cm² above the band gap of 1.60 eV, of which a film 500 nm thick on a mirror, with no reflection at its front, absorbs 6.3. With only the radiative loss of a perfect absorber with that gap, a film's efficiency would be 7.3%.", "Spin–orbit coupling, which is left out, narrows the band gap by 0.09 eV, and may move the onsets by as much.", "The remaining notes are on the crystal's structure and ground state.", "The crystal lies 44 meV per atom above another structure of this formula, one built by analogy with a form of SrLu₂Se₄, in space group Pnma.", "At its size, the gap in r²SCAN+rVV10 is typically 20 to 40% too narrow, by our tests, and can be under half the real one."]}, "run_times": {"this_property": ["HSE06 single point with band energies (7 atoms, 80 k-points, bands at 3 k-points): 17 s on 16 vCPUs (AMD EPYC).", "r²SCAN+rVV10 single point with independent-particle optics (7 atoms, 96 k-points, 48-point k-mesh for the optics, 98 bands, k·p interpolation between the k-points): 39 s on 4 vCPUs (AMD EPYC).", "r²SCAN+rVV10 single point with independent-particle optics (7 atoms, 96 k-points, 1 k-point for the optics, 27 empty bands): 19 s on 4 vCPUs (AMD EPYC).", "Together these used 8.4 vCPU-minutes."]}}